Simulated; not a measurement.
{"formula": "Ca3Fe2O7", "space_group": "Cmc2_1", "property": "vacancy", "of": {"defect": "O vacancy", "site": ["O", "4a", 0, 0.3134, 0.5427], "charge": 0}, "method": {"name": "r²SCAN+U (U = 2.5 eV on Fe) supercell, relaxed in a fixed cell", "program": "dft", "known_error": ""}, "notes": ["It is in a ferromagnetic supercell of 96 atoms that repeats every 10.7 Å.", "The crystal is a metal, so the vacancy's electrons weren't started on chosen atoms, where a U might hold them.", "With a U, the energy of elemental O has a shift that is fitted to measured formation enthalpies.", "In the compound the chemical potential of O is at most its element's, and wherever it is lower, the vacancy costs less by as much.", "An element's sites are numbered in the order in which the structure lists them.", "The remaining notes are on the crystal's structure and ground state.", "r²SCAN+U can choose the wrong magnetic order, or give one to a crystal that really has none."], "caution": "The crystal's structure or ground state is in some doubt; see the notes after the results.", "structure": {"cell": {"a": 19.235, "b": 5.357, "c": 5.334}, "sites": [["Ca", "4a", 0, 0.2447, 0], ["Ca", "8b", 0.1857, 0.2387, 0.0583], ["Fe", "8b", 0.0989, 0.2514, 0.5325], ["O", "4a", 0, 0.3134, 0.5427], ["O", "8b", 0.0851, 0.03, 0.2516], ["O", "8b", 0.1094, 0.4698, 0.812], ["O", "8b", 0.1973, 0.1988, 0.5222]], "relaxed_in": "r²SCAN+U (U = 2.5 eV on Fe)", "starting_structure": "a calculated one from the Materials Project"}, "values": {"formation_energy_with_its_atom_put_in_its_element_eV": 0.67, "the_same_with_no_atom_moved_eV": 2.13, "element_as": "O₂'s fitted energy", "change_of_net_moment_muB": 2.0}, "ground_state": {"method": "r²SCAN+U", "program": "dft", "energy_above_hull_meV_per_atom": 0, "magnetic_order": "ferromagnetic", "kind_of_order_is_decided_in_this_method": false}, "notes_on_the_results": {"notes": ["Of the sites that DFT relaxed, the cheapest is O1.", "Relaxing moves the nearest atoms: 2 Fe by 0.09 Å outwards.", "A learned potential (PET-OMat) gave DFT its first guesses, and found no other low minimum by pushing the atoms around this vacancy. Also relaxed: O3, 0.51 eV higher (its largest move is O's 0.29 Å); O2, 0.64 eV higher (its largest move is O's 0.24 Å); O4, 0.93 eV higher (its largest move is O's 0.39 Å and its shortest new contact is Ca–O at 2.62 Å). That comparison is only on the relaxation's coarser k-points.", "The remaining notes are on the crystal's structure and ground state.", "The magnetic order is undecided, since the lowest states are too close to rank with confidence.", "The crystal comes out as a metal with its U, which suits insulators: a U favours moments, and an order of charges or orbitals that would open a gap can be missed."]}, "run_times": {"this_property": ["The learned potential PET-OMat, relaxations of a supercell with a vacancy (95 atoms, 4 defect positions): 82 s on 16 vCPUs (AMD EPYC).", "r²SCAN+U relaxation in a fixed cell, 6 runs (16 k-points, spin-polarised): from 2.1 min (96 atoms, 5 steps) to 4.7 min (95 atoms, 5 steps) on 16 vCPUs (AMD EPYC), summing to 20 min.", "r²SCAN+U single point, 7 runs (spin-polarised): from 27 s (24 atoms, 64 k-points) to 13 min (95 atoms, 135 k-points) on 16 vCPUs (AMD EPYC), summing to 24 min.", "Together these used 12 vCPU-hours.", "Its runs, timed or not, include those on the perfect crystal, but not any shared ones behind its element's energy."]}}